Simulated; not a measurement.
{"formula": "ScZrCu4Al2", "space_group": "P4/mmm", "property": "electric field gradients and quadrupole couplings", "method": {"name": "r²SCAN", "program": "dft", "known_error": "In our tests on 74 crystals, 83 quadrupole couplings of various elements lay typically 10% from the measured ones, and within 25% four times in five, though small ones can be far off."}, "notes": ["The gradients are for atoms at rest. Vzz is the tensor's principal value of largest size. A coupling is the size of eQVzz/h, for the isotope's tabulated quadrupole moment Q (Stone, IAEA, INDC(NDS)-0833, 2021). A site's number counts its element's sites in the structure's order.", "At Sc, Zr, Al1 and Al2, a coarser mesh of k-points may change the gradient by up to a quarter, or by 0.04 × 10²¹ V/m² where it is small."], "caution": "Some of these results are doubtful; see the notes after them.", "values": {"sites": {"Sc": {"Vzz_1e21_V_per_m2": 0.64, "asymmetry": 0.0, "isotope": "45Sc", "quadrupole_coupling_size_MHz": 3.4, "highest_NQR_line_MHz": 0.729}, "Zr": {"Vzz_1e21_V_per_m2": -1.27, "asymmetry": 0.0, "isotope": "91Zr", "quadrupole_coupling_size_MHz": 5.39, "highest_NQR_line_MHz": 1.62}, "Cu": {"Vzz_1e21_V_per_m2": 0.73, "asymmetry": 0.83, "Vzz_axis": "at right angles to c", "isotope": "63Cu", "quadrupole_coupling_size_MHz": 3.88, "highest_NQR_line_MHz": 2.15}, "Al1": {"Vzz_1e21_V_per_m2": 0.48, "asymmetry": 0.0, "isotope": "27Al", "quadrupole_coupling_size_MHz": 1.71, "highest_NQR_line_MHz": 0.514}, "Al2": {"Vzz_1e21_V_per_m2": -0.37, "asymmetry": 0.0, "isotope": "27Al", "quadrupole_coupling_size_MHz": 1.3, "highest_NQR_line_MHz": 0.391}}}, "structure": {"cell": {"a": 4.362, "c": 6.197}, "sites": [["Sc", "1a", 0, 0, 0], ["Zr", "1d", 0.5, 0.5, 0.5], ["Cu", "4i", 0, 0.5, 0.2455], ["Al", "1b", 0, 0, 0.5], ["Al", "1c", 0.5, 0.5, 0]], "relaxed_in": "r²SCAN", "starting_structure": "a calculated one from the Open Quantum Materials Database"}, "ground_state": {"method": "r²SCAN", "program": "dft", "energy_above_hull_meV_per_atom": 0, "magnetic_order": "none"}, "notes_on_the_results": {"notes": ["At Cu, a coarser mesh of k-points changes the gradient by 6%.", "By Löwdin's projections, Cu's d orbitals hold 9.69 electrons, and dxy + dx²−y² − (dxz + dyz)/2 − dz² is −0.01, with z along the axis of Vzz. These counts move charge from anions to cations, so they compare only between sites with like neighbours, and to about 0.03 electron. A positive imbalance makes Vzz more positive, but uneven p orbitals, which aren't counted, often outweigh it.", "Where the asymmetry is near 1, Vzz's sign and axis say little."]}, "run_times": {"this_property": ["r²SCAN single point with electric field gradients (8 atoms, 3,380 k-points): 13 s on 16 vCPUs (AMD EPYC).", "r²SCAN single point with electric field gradients (8 atoms, 1,694 k-points): 26 s on 4 vCPUs (AMD EPYC).", "r²SCAN single point (8 atoms, 720 k-points): 17 s on 4 vCPUs (AMD EPYC).", "Together these used 6.3 vCPU-minutes."]}}